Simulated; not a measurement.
{"formula": "RbGdSeS", "space_group": "R3m", "property": "refractive index and optical absorption", "method": {"name": "r²SCAN+rVV10 by independent particles, moved to HSE06's gap, without excitons, local fields, phonons or spin–orbit coupling", "program": "dft", "known_error": "We have no test on magnets, and in our tests on 54 other crystals with direct gaps over 1.2 eV, it missed the refractive index measured below the gap by 3% on average."}, "notes": ["In a magnet one shift for all transitions is crude, and those within an ion's own shell, which colour many such crystals, are missing. r²SCAN+rVV10 misplaces the f levels of Gd, so the transitions from or to them are unreliable.", "The onsets share the error of HSE06's gap. In our tests on 150 semiconductors to which it gave 1 to 4 eV, HSE06 missed the measured gap by 0.3 eV on average, and was up to about 1 eV too narrow in ionic ones.", "The remaining notes are on the crystal's structure and ground state.", "The gap in r²SCAN+rVV10 is typically 20 to 30% too narrow, by our tests.", "r²SCAN+rVV10 can choose the wrong magnetic order, or give one to a crystal that really has none."], "caution": "Some of these results are doubtful; see the notes after them.", "values": {"refractive_index_at_long_wavelengths": 2.23, "electronic_permittivity": 4.98, "refractive_index_at_589_nm": 2.36, "refractive_index_at_589_nm_by_polarisation": {"across c": 2.41, "along c": 2.27}, "birefringence_at_long_wavelengths": 0.109, "birefringence_at_589_nm": 0.152, "abbe_number": 12, "onset_of_direct_absorption_at_1_per_μm_eV": 3.27, "onset_above_band_gap_eV": 0.39, "onset_of_direct_absorption_at_10_per_μm_eV": 3.57, "direct_absorption_at_589_nm_per_μm": 0, "efficiency_of_an_ideal_solar_cell_0.5_μm_thick_by_direct_absorption_percent": 2.7}, "structure": {"cell": {"a": 4.164, "c": 23.271}, "sites": [["Rb", "3a", 0, 0, 0], ["Gd", "3a", 0, 0, 0.4948], ["Se", "3a", 0, 0, 0.2309], ["S", "3a", 0, 0, 0.7661]], "relaxed_in": "r²SCAN+rVV10", "starting_structure": "a calculated one from the Open Quantum Materials Database"}, "ground_state": {"method": "r²SCAN+rVV10", "program": "dft", "energy_above_hull_meV_per_atom": 4, "magnetic_order": "antiferromagnetic"}, "notes_on_the_results": {"notes": ["Every transition is moved up by 0.51 eV, which makes the least direct gap 2.98 eV, as in HSE06. The band gap in HSE06 is 2.88 eV, and without phonons nothing is absorbed between the two.", "The transition across r²SCAN+rVV10's least direct gap is weak: its Kane energy 2|p|²/m is 0.23 eV, as a mean over polarisations (0.34 across c and 0.01 along c). That is summed over the 2 transitions within about 0.03 eV of the lowest. The first transition at that point whose mean Kane energy is 1 eV or more lies 0.51 eV higher.", "Some polarisation reaches 1 per μm at 3.07 eV, and at 3.55 eV all of them do, a spread of 0.48 eV. By axis, it is first reached at 3.20 eV across c and 3.51 eV along c.", "Up to 10 eV, the mean ε₂, smoothed by 0.1 eV, has peaks of 5.9 at 4.3 eV, 7.0 at 6.8 eV and 6.9 at 7.6 eV.", "Sunlight (AM1.5G) offers 2.5 mA/cm² above the band gap of 2.88 eV, of which a film 500 nm thick on a mirror, with no reflection at its front, absorbs 1.2 by direct transitions. With only the radiative loss of a perfect absorber with that gap, a film's efficiency would be 2.7%.", "The order of its spins splits polarisations that the given structure makes alike, so the spread of the onsets is unsure, and the birefringence may owe something to that order."]}, "run_times": {"this_property": ["HSE06 single point with band energies (8 atoms, 36 k-points, bands at 3 k-points, spin-polarised): 83 s on 16 vCPUs (Intel Xeon).", "r²SCAN+rVV10 single point with independent-particle optics (8 atoms, 196 k-points, 115 bands, k·p interpolation between the k-points, spin-polarised): 2.2 min on 16 vCPUs (Intel Xeon).", "r²SCAN+rVV10 single point with independent-particle optics (8 atoms, 196 k-points, 1 k-point for the optics, 40 empty bands, spin-polarised): 66 s on 16 vCPUs (Intel Xeon).", "Together these used 76 vCPU-minutes."]}}